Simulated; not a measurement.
{"formula": "C15H11IO4", "space_group": "P-1", "property": "relaxed structure and formation energy", "method": {"name": "r²SCAN+rVV10", "program": "dft", "known_error": "On molecular and organic crystals with hydrogen in our tests, none with a Hubbard U, it put 14 formation energies 0.1 eV per atom below their measured enthalpies, and made volumes 5% too small, on average. Its competing phases and elements may have used any of our builds. Put on one zero, their energies agreed within 0.13 meV per atom in nine of ten, but about one magnetic run in fifty ended in another state."}, "notes": ["The values with spin–orbit coupling rest on a further run, with no atom moved. All the others leave it out.", "The hull is built from a list of measured and predicted phases of these elements, in the same method. Most of those were relaxed by a learned potential and then loosely by DFT, which in a few left the potential's cell as it was.", "The formation energy leaves out zero-point energy, which matters with so much hydrogen.", "The cohesive energy is relative to free atoms, and not to free molecules.", "An organic compound can lie far above the hull and still keep, since its bonds change only over high barriers.", "The groups are judged by their atoms' distances, and leave out bonds to metals.", "A label such as C1 counts that element's sites, in the structure's order.", "The formation energy is relative to graphite, H₂ molecules, O₂ molecules and solid I₂.", "Our list of phases has no other structure of this formula, so none was compared.", "In a crystal of molecules, the gap in r²SCAN+rVV10 was typically 35 to 45% narrower than by G₀W₀ in our tests."], "values": {"formation_energy_eV_per_atom": -0.183, "energy_above_hull_meV_per_atom": 268, "cohesive_energy_eV_per_atom": 5.16, "band_gap_eV": 2.91, "gap_is_direct": false, "least_direct_gap_eV": 2.95, "density_g_per_cm3": 1.93, "volume_Å3_per_atom": 10.63, "magnetic_order": "none", "formation_energy_with_spin_orbit_eV_per_atom": -0.183, "band_gap_with_spin_orbit_eV": 2.83, "least_direct_gap_with_spin_orbit_eV": 2.86, "covalent_groups_of_non_metals_per_formula_unit": {"C15H11IO4": 1}, "dimensions_of_bonding": 0, "is_polar": false, "nearest_neighbours_Å": {"C–H": 1.08, "C–O": 1.21, "C–C": 1.37, "C–I": 2.1}, "neighbours": {"C1 and C4": "1 O at 1.34 to 1.39 Å and 2 C at 1.37 to 1.41 Å", "C2, C3, C5, C6, C10, C11 and C12": "1 H at 1.08 to 1.09 Å and 2 C at 1.37 to 1.40 Å (C–C–C 119 to 122°)", "C7": "2 O at 1.21 and 1.36 Å and 1 C at 1.48 Å", "C8 and C9": "3 C at 1.40 to 1.48 Å", "C13": "2 C at 1.39 and 1.40 Å (120° apart) and 1 I at 2.10 Å", "C14": "3 H (1 at 1.08 and 2 at 1.09 Å) and 1 O at 1.44 Å", "C15": "1 H at 1.11 Å, 1 O at 1.22 Å and 1 C at 1.45 Å (O–C–C 126°)", "H1, H2, H3, H4, H5, H6, H7, H8, H9, H10 and H11": "1 C at 1.08 to 1.11 Å", "O1 and O2": "2 C at 1.34 to 1.44 Å (116 to 117° apart)", "O3 and O4": "1 C at 1.21 to 1.22 Å", "I": "1 C at 2.10 Å"}, "lowest_mixture_of_other_formulas": [{"formula": "C", "share_of_atoms": 0.468}, {"formula": "(H3O)I·3H2O", "space_group": "P2_1", "share_of_atoms": 0.452, "formation_energy_eV_per_atom": -0.954, "structure_is_by_analogy": true}, {"formula": "CH4", "space_group": "I-43m", "share_of_atoms": 0.081, "formation_energy_eV_per_atom": -0.258, "structure_is_from": "the Materials Project"}], "energy_above_that_mixture_meV_per_atom": 268}, "structure": {"cell": {"a": 7.22, "b": 8.001, "c": 11.819, "alpha": 76.65, "beta": 85.29, "gamma": 83.7}, "sites": [["C", "2i", 0.0357, 0.2742, 0.4703], ["C", "2i", 0.0579, 0.2443, 0.59], ["C", "2i", 0.0695, 0.8474, 0.333], ["C", "2i", 0.1165, 0.7896, 0.5682], ["C", "2i", 0.1871, 0.753, 0.9093], ["C", "2i", 0.1837, 0.7492, 0.0269], ["C", "2i", 0.2199, 0.6136, 0.7416], ["C", "2i", 0.219, 0.9115, 0.3719], ["C", "2i", 0.2245, 0.6013, 0.8679], ["C", "2i", 0.2166, 0.5928, 0.106], ["C", "2i", 0.2416, 0.8813, 0.492], ["C", "2i", 0.2576, 0.4413, 0.0671], ["C", "2i", 0.2628, 0.445, 0.9485], ["C", "2i", 0.3148, 0.4117, 0.423], ["C", "2i", 0.3446, 1.0124, 0.287], ["H", "2i", 0.0508, 0.8721, 0.2402], ["H", "2i", 0.1724, 0.2925, 0.6224], ["H", "2i", 0.162, 0.8737, 0.8465], ["H", "2i", 0.1557, 0.8687, 0.0561], ["H", "2i", 0.21, 0.5875, 0.1987], ["H", "2i", 0.2785, 0.5028, 0.479], ["H", "2i", 0.2856, 0.3205, 0.1294], ["H", "2i", 0.3094, 0.0276, 0.195], ["H", "2i", 0.3545, 0.9307, 0.5258], ["H", "2i", 0.4008, 0.2995, 0.4687], ["H", "2i", 0.3905, 0.4721, 0.3437], ["O", "2i", 0.1301, 0.766, 0.6875], ["O", "2i", 0.15, 0.3582, 0.387], ["O", "2i", 0.2851, 0.5058, 0.6892], ["O", "2i", 0.4777, 0.0786, 0.3092], ["I", "2i", 0.3253, 0.2042, 0.9039]], "relaxed_in": "r²SCAN+rVV10", "before_relaxation": {"source": "a measured one from the Crystallography Open Database", "space_group": "P-1", "cell": {"a": 7.473, "b": 8.184, "c": 11.956, "alpha": 74.52, "beta": 86.83, "gamma": 84.02}, "sites": [["C", "2i", 0.0377, 0.2715, 0.4744], ["C", "2i", 0.0549, 0.238, 0.5928], ["C", "2i", 0.0731, 0.8475, 0.334], ["C", "2i", 0.1115, 0.7826, 0.5674], ["C", "2i", 0.1897, 0.7426, 0.9069], ["C", "2i", 0.1913, 0.7372, 0.0225], ["C", "2i", 0.2183, 0.6096, 0.7432], ["C", "2i", 0.2184, 0.9017, 0.3757], ["C", "2i", 0.224, 0.5955, 0.869], ["C", "2i", 0.2252, 0.5834, 0.1019], ["C", "2i", 0.2361, 0.8686, 0.4954], ["C", "2i", 0.2608, 0.4377, 0.0675], ["C", "2i", 0.2622, 0.4408, 0.9511], ["C", "2i", 0.3131, 0.3984, 0.433], ["C", "2i", 0.3505, 0.9945, 0.2945], ["H", "2i", 0.0614, 0.8693, 0.2542], ["H", "2i", 0.1521, 0.273, 0.6229], ["H", "2i", 0.1653, 0.8468, 0.8527], ["H", "2i", 0.1695, 0.8367, 0.0466], ["H", "2i", 0.224, 0.5785, 0.1806], ["H", "2i", 0.2813, 0.4761, 0.48], ["H", "2i", 0.2845, 0.3345, 0.1228], ["H", "2i", 0.331, 0.013, 0.2158], ["H", "2i", 0.3323, 0.9051, 0.5252], ["H", "2i", 0.3798, 0.2981, 0.4781], ["H", "2i", 0.3857, 0.4519, 0.3673], ["O", "2i", 0.1224, 0.7544, 0.6875], ["O", "2i", 0.1533, 0.3524, 0.3935], ["O", "2i", 0.2894, 0.5109, 0.694], ["O", "2i", 0.4798, 0.0482, 0.3195], ["I", "2i", 0.3151, 0.2057, 0.9122]]}}, "measured": ["Measured at 294 K: a = 7.473 Å, b = 8.184 Å, c = 11.956 Å, α = 74.52°, β = 86.83° and γ = 84.02° (Hu et al., Acta Crystallographica E, 2006; COD 2207826). The relaxed volume is 5.9% smaller. In the measured cell, the relaxed fractional coordinates put every atom but H within 0.25 Å of its measured place, and every H within 0.32 Å. A measured place of H is often rough, above all where it was found with X-rays, which hardly see H and put it too near the atom that it is bonded to."], "notes_on_the_results": {"notes": ["DFT reaches this structure both by itself and after a learned potential has taken the relaxation's first steps. No distortion of lower symmetry was looked for, except any that an order of spins or orbitals brings, so the crystal may be unstable against one.", "Its volume ends 6% smaller than in the measured structure from which it began. The calculation leaves out thermal and zero-point expansion.", "The strongest bonds, judged by their lengths, form separate C₁₅H₁₁O₄I groups, and the shortest contact between those is H–H at 2.20 Å. Between atoms other than H it is C–O at 3.15 Å.", "No moments survive from a start with parallel spins.", "The band gap is indirect, from the zone-boundary point k = (0, 0, 0.5) to a point near k = (0.13, −0.25, 0.07). The least direct gap lies at the zone-boundary point k = (0, 0, 0.5). Here k is in the reciprocal axes of the conventional cell."]}, "run_times": {"relaxation_and_ground_state": ["The learned potential PET-MAD, first guess at the structure, which DFT may not use (62 atoms): 45 s on 4 vCPUs (AMD EPYC).", "r²SCAN+rVV10 single point, 3 runs (62 atoms): from 7 s (12 k-points) to 15 s (18 k-points, spin-polarised) on 16 vCPUs (AMD EPYC), summing to 37 s.", "r²SCAN+rVV10 relaxation, 5 runs (62 atoms): from 20 s (18 k-points, 2 steps) to 48 s (18 k-points, 15 steps) on 16 vCPUs, summing to 2.5 min.", "r²SCAN+rVV10 single point with band energies, 3 runs (62 atoms, 18 k-points): from 9 s (bands at 15 k-points) to 29 s (bands at 65 k-points) on 16 vCPUs (AMD EPYC), summing to 54 s.", "r²SCAN+rVV10+SOC single point with band energies (62 atoms, 12 k-points, bands at 15 k-points): 22 s on 16 vCPUs (AMD EPYC).", "Together these used 74 vCPU-minutes."]}}